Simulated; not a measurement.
{"series": "Quadrupole couplings: pairs of H in oxygen vacancies in amorphous InGaZnO₄", "what_changes": "the rate at which its melt was cooled, of whose effect the cells' later ageing undoes a part", "about": "These values are gathered from the members' own records, and the series may have further members that aren't given here. A pair of members is compared in the methods that have both. The methods disagree on it if two put it in opposite orders, each by more than any stated margin, and it's otherwise too close to tell if one is within that margin. Signs are counted likewise. A percentage is null where the mean size is within the margin. Agreement between methods doesn't show that they're right.", "quantities": [{"quantity": "the mean over a film of the size of ²H's C_Q at a hydroxyl's H at charge +2, in MHz", "methods_and_checks": ["Plane-wave PAW DFT in VASP 6.6.1, with the potentials In_d, Ga_d_GW, Zn, O and H, at 450 eV, in a periodic amorphous cell of about 72 metal atoms, made self-consistent at the one k-point (¼, ¼, ¼). Each run begins with a rough one in PBEsol, which in a charged cell gives a BRMIX warning, as it starts from neutral atoms. Every run is a single point at a structure that r²SCAN relaxed in our DFT code, in a cell that a learned potential had quenched. A defect's structure is a minimum from a search about one site. It needn't be the lowest there, nor its charge the stable one. The cell has one defect for about 100 O, and a uniform background cancels any charge. Its O are matched to the perfect film's by the least movement, which also names any vacant site, and a distance from the defect is from the nearest of that site and its H. r²SCAN and LAK are meta-GGAs, and HSE06 is a screened hybrid. A quadrupole coupling, as NMR sees it, is C_Q = eQV_zz/h, where V_zz is the largest principal value in size of the electric field gradient at the nucleus, with the atoms at rest and no spin. η is that tensor's asymmetry, from 0 to 1, and near 1 the sign of C_Q means little. Q is 2.85783 for ²H, −25.58 for ¹⁷O, 772 for ¹¹⁵In, 107 for ⁷¹Ga and 122 for ⁶⁷Zn, in mb (Pyykkö, Mol. Phys. 116, 1328, 2018), the last good to 8%. The cores are frozen, so their polarisation is left out. The atoms described are any H, any hydroxyl's O, the nearest metal to any H on metal and, where electrons are trapped, the nearby metal or pair of metals whose spheres gain most s electrons in r²SCAN. Beside an H, those must also match the metals that hold the electrons in our DFT code. If that leaves no O or no metal, the most changed one is added, which is that within 4 Å whose 1s level the defect moves most, up or down. In, Ga and Zn count as bonded to O within 2.65, 2.35 and 2.5 Å, and to H within 2.45, 2.2 and 2.25, and H to O within 1.3. Against PySCF's r²SCAN with all electrons in 11 small molecules, the gradients at In, Ga and Zn were on average 10 to 12% too small with the usual potentials, and 2 to 4% with semicore ones, which free the next s and p shells. With either they were about 4% too small at O, and 3% too large at H. In four cells of amorphous InGaZnO₄, semicore potentials raised In's by 10%, Ga's by 9% and Zn's by 4%. No value here is corrected for that. In five defects' cells with the usual potentials, a cutoff of 600 eV or four k-points moved an element's in r²SCAN by under 1% on average. No larger cell was tried, and no second code has repeated a film. Against seven measured couplings of Zn, Ga and O in crystalline oxides and hydroxides, r²SCAN's median miss was 20%, which misses our bar of 15%, LAK's 20% and HSE06's 18%. r²SCAN's were 20 to 26% too small at three Ga, 43% at the one Zn, and up to 17% too large at three O. With semicore potentials, which we tried afterwards, its median miss was 18%. We found none at In or H, or in a film. Sites with no such form, which can be most of them, give no value. Two sites that lead to one form count once, and a quantity is over those that have it in all its methods. The methods share their atoms, so they can agree on a difference that is only the sample's scatter."], "members": [{"member": "cooled at 3 K/ps", "note": "Over 8 values, with a standard error of about 0.017. In 2, the form leaves a lasting rearrangement of the film.", "r²SCAN": 0.238, "LAK": 0.236, "HSE06": 0.239}, {"member": "cooled at 10 K/ps", "note": "Over 15 values, with a standard error of about 0.017. In 2, the form leaves a lasting rearrangement of the film. In 1, the form relaxes to another structure in HSE06.", "r²SCAN": 0.219, "LAK": 0.217, "HSE06": 0.22}, {"member": "cooled at 270 K/ps", "note": "Over 8 values, with a standard error of about 0.007. In 2, the form leaves a lasting rearrangement of the film.", "r²SCAN": 0.251, "LAK": 0.251, "HSE06": 0.252}], "agreement": {"margin": 0.024, "all methods": {"on_each_member's_sign": {"agree": 3, "disagree": 0}, "on_each_pair's_order": {"agree": 1, "disagree": 0, "too_close_to_tell": 2}}, "LAK against r²SCAN": {"on_each_member's_sign": {"agree": 3, "disagree": 0}, "on_each_pair's_order": {"agree": 1, "disagree": 0, "too_close_to_tell": 2}, "mean_difference": -0.00133, "mean_absolute_difference_as_percent_of_the_mean_size": 0.6, "mean_absolute_difference_in_changes_between_members_as_percent_of_their_mean_size": null}, "HSE06 against r²SCAN": {"on_each_member's_sign": {"agree": 3, "disagree": 0}, "on_each_pair's_order": {"agree": 1, "disagree": 0, "too_close_to_tell": 2}, "mean_difference": 0.001, "mean_absolute_difference_as_percent_of_the_mean_size": 0.4, "mean_absolute_difference_in_changes_between_members_as_percent_of_their_mean_size": null}}}, {"quantity": "the mean over a film of the size of ²H's C_Q at an H on metal at charge +2, in MHz", "methods_and_checks": ["Plane-wave PAW DFT in VASP 6.6.1, with the potentials In_d, Ga_d_GW, Zn, O and H, at 450 eV, in a periodic amorphous cell of about 72 metal atoms, made self-consistent at the one k-point (¼, ¼, ¼). Each run begins with a rough one in PBEsol, which in a charged cell gives a BRMIX warning, as it starts from neutral atoms. Every run is a single point at a structure that r²SCAN relaxed in our DFT code, in a cell that a learned potential had quenched. A defect's structure is a minimum from a search about one site. It needn't be the lowest there, nor its charge the stable one. The cell has one defect for about 100 O, and a uniform background cancels any charge. Its O are matched to the perfect film's by the least movement, which also names any vacant site, and a distance from the defect is from the nearest of that site and its H. r²SCAN and LAK are meta-GGAs, and HSE06 is a screened hybrid. A quadrupole coupling, as NMR sees it, is C_Q = eQV_zz/h, where V_zz is the largest principal value in size of the electric field gradient at the nucleus, with the atoms at rest and no spin. η is that tensor's asymmetry, from 0 to 1, and near 1 the sign of C_Q means little. Q is 2.85783 for ²H, −25.58 for ¹⁷O, 772 for ¹¹⁵In, 107 for ⁷¹Ga and 122 for ⁶⁷Zn, in mb (Pyykkö, Mol. Phys. 116, 1328, 2018), the last good to 8%. The cores are frozen, so their polarisation is left out. The atoms described are any H, any hydroxyl's O, the nearest metal to any H on metal and, where electrons are trapped, the nearby metal or pair of metals whose spheres gain most s electrons in r²SCAN. Beside an H, those must also match the metals that hold the electrons in our DFT code. If that leaves no O or no metal, the most changed one is added, which is that within 4 Å whose 1s level the defect moves most, up or down. In, Ga and Zn count as bonded to O within 2.65, 2.35 and 2.5 Å, and to H within 2.45, 2.2 and 2.25, and H to O within 1.3. Against PySCF's r²SCAN with all electrons in 11 small molecules, the gradients at In, Ga and Zn were on average 10 to 12% too small with the usual potentials, and 2 to 4% with semicore ones, which free the next s and p shells. With either they were about 4% too small at O, and 3% too large at H. In four cells of amorphous InGaZnO₄, semicore potentials raised In's by 10%, Ga's by 9% and Zn's by 4%. No value here is corrected for that. In five defects' cells with the usual potentials, a cutoff of 600 eV or four k-points moved an element's in r²SCAN by under 1% on average. No larger cell was tried, and no second code has repeated a film. Against seven measured couplings of Zn, Ga and O in crystalline oxides and hydroxides, r²SCAN's median miss was 20%, which misses our bar of 15%, LAK's 20% and HSE06's 18%. r²SCAN's were 20 to 26% too small at three Ga, 43% at the one Zn, and up to 17% too large at three O. With semicore potentials, which we tried afterwards, its median miss was 18%. We found none at In or H, or in a film. Sites with no such form, which can be most of them, give no value. Two sites that lead to one form count once, and a quantity is over those that have it in all its methods. The methods share their atoms, so they can agree on a difference that is only the sample's scatter."], "members": [{"member": "cooled at 3 K/ps", "note": "Over 8 values, with a standard error of about 0.006. In 2, the form leaves a lasting rearrangement of the film.", "r²SCAN": 0.058, "LAK": 0.061, "HSE06": 0.06}, {"member": "cooled at 10 K/ps", "note": "Over 15 values, with a standard error of about 0.003. In 2, the form leaves a lasting rearrangement of the film. In 1, the form relaxes to another structure in HSE06.", "r²SCAN": 0.053, "LAK": 0.055, "HSE06": 0.055}, {"member": "cooled at 270 K/ps", "note": "Over 8 values, with a standard error of about 0.004. In 2, the form leaves a lasting rearrangement of the film.", "r²SCAN": 0.071, "LAK": 0.074, "HSE06": 0.073}], "agreement": {"margin": 0.008, "all methods": {"on_each_member's_sign": {"agree": 3, "disagree": 0}, "on_each_pair's_order": {"agree": 2, "disagree": 0, "too_close_to_tell": 1}}, "LAK against r²SCAN": {"on_each_member's_sign": {"agree": 3, "disagree": 0}, "on_each_pair's_order": {"agree": 2, "disagree": 0, "too_close_to_tell": 1}, "mean_difference": 0.00267, "mean_absolute_difference_as_percent_of_the_mean_size": 4.4, "mean_absolute_difference_in_changes_between_members_as_percent_of_their_mean_size": 5.6}, "HSE06 against r²SCAN": {"on_each_member's_sign": {"agree": 3, "disagree": 0}, "on_each_pair's_order": {"agree": 2, "disagree": 0, "too_close_to_tell": 1}, "mean_difference": 0.002, "mean_absolute_difference_as_percent_of_the_mean_size": 3.3, "mean_absolute_difference_in_changes_between_members_as_percent_of_their_mean_size": 0.0}}}, {"quantity": "the mean over a film of the size of ²H's C_Q at an H on metal at charge 0, in MHz", "methods_and_checks": ["Plane-wave PAW DFT in VASP 6.6.1, with the potentials In_d, Ga_d_GW, Zn, O and H, at 450 eV, in a periodic amorphous cell of about 72 metal atoms, made self-consistent at the one k-point (¼, ¼, ¼). Each run begins with a rough one in PBEsol, which in a charged cell gives a BRMIX warning, as it starts from neutral atoms. Every run is a single point at a structure that r²SCAN relaxed in our DFT code, in a cell that a learned potential had quenched. A defect's structure is a minimum from a search about one site. It needn't be the lowest there, nor its charge the stable one. The cell has one defect for about 100 O, and a uniform background cancels any charge. Its O are matched to the perfect film's by the least movement, which also names any vacant site, and a distance from the defect is from the nearest of that site and its H. r²SCAN and LAK are meta-GGAs, and HSE06 is a screened hybrid. A quadrupole coupling, as NMR sees it, is C_Q = eQV_zz/h, where V_zz is the largest principal value in size of the electric field gradient at the nucleus, with the atoms at rest and no spin. η is that tensor's asymmetry, from 0 to 1, and near 1 the sign of C_Q means little. Q is 2.85783 for ²H, −25.58 for ¹⁷O, 772 for ¹¹⁵In, 107 for ⁷¹Ga and 122 for ⁶⁷Zn, in mb (Pyykkö, Mol. Phys. 116, 1328, 2018), the last good to 8%. The cores are frozen, so their polarisation is left out. The atoms described are any H, any hydroxyl's O, the nearest metal to any H on metal and, where electrons are trapped, the nearby metal or pair of metals whose spheres gain most s electrons in r²SCAN. Beside an H, those must also match the metals that hold the electrons in our DFT code. If that leaves no O or no metal, the most changed one is added, which is that within 4 Å whose 1s level the defect moves most, up or down. In, Ga and Zn count as bonded to O within 2.65, 2.35 and 2.5 Å, and to H within 2.45, 2.2 and 2.25, and H to O within 1.3. Against PySCF's r²SCAN with all electrons in 11 small molecules, the gradients at In, Ga and Zn were on average 10 to 12% too small with the usual potentials, and 2 to 4% with semicore ones, which free the next s and p shells. With either they were about 4% too small at O, and 3% too large at H. In four cells of amorphous InGaZnO₄, semicore potentials raised In's by 10%, Ga's by 9% and Zn's by 4%. No value here is corrected for that. In five defects' cells with the usual potentials, a cutoff of 600 eV or four k-points moved an element's in r²SCAN by under 1% on average. No larger cell was tried, and no second code has repeated a film. Against seven measured couplings of Zn, Ga and O in crystalline oxides and hydroxides, r²SCAN's median miss was 20%, which misses our bar of 15%, LAK's 20% and HSE06's 18%. r²SCAN's were 20 to 26% too small at three Ga, 43% at the one Zn, and up to 17% too large at three O. With semicore potentials, which we tried afterwards, its median miss was 18%. We found none at In or H, or in a film. Sites with no such form, which can be most of them, give no value. Two sites that lead to one form count once, and a quantity is over those that have it in all its methods. The methods share their atoms, so they can agree on a difference that is only the sample's scatter."], "members": [{"member": "cooled at 3 K/ps", "note": "Over 16 values, with a standard error of about 0.003. In 2, the form leaves a lasting rearrangement of the film.", "r²SCAN": 0.061, "LAK": 0.064, "HSE06": 0.063}, {"member": "cooled at 10 K/ps", "note": "Over 30 values, with a standard error of about 0.004. In 12, the form leaves a lasting rearrangement of the film. In 2, the form relaxes to another structure in HSE06.", "r²SCAN": 0.063, "LAK": 0.065, "HSE06": 0.065}, {"member": "cooled at 270 K/ps", "note": "Over 16 values, with a standard error of about 0.004. In 8, the form leaves a lasting rearrangement of the film.", "r²SCAN": 0.069, "LAK": 0.072, "HSE06": 0.071}], "agreement": {"margin": 0.005, "all methods": {"on_each_member's_sign": {"agree": 3, "disagree": 0}, "on_each_pair's_order": {"agree": 2, "disagree": 0, "too_close_to_tell": 1}}, "LAK against r²SCAN": {"on_each_member's_sign": {"agree": 3, "disagree": 0}, "on_each_pair's_order": {"agree": 2, "disagree": 0, "too_close_to_tell": 1}, "mean_difference": 0.00267, "mean_absolute_difference_as_percent_of_the_mean_size": 4.1, "mean_absolute_difference_in_changes_between_members_as_percent_of_their_mean_size": 12.5}, "HSE06 against r²SCAN": {"on_each_member's_sign": {"agree": 3, "disagree": 0}, "on_each_pair's_order": {"agree": 2, "disagree": 0, "too_close_to_tell": 1}, "mean_difference": 0.002, "mean_absolute_difference_as_percent_of_the_mean_size": 3.1, "mean_absolute_difference_in_changes_between_members_as_percent_of_their_mean_size": 0.0}}}, {"quantity": "the mean over a film of the size of ¹¹⁵In's C_Q at the nearest metal to an H on metal at charge 0, in MHz", "methods_and_checks": ["Plane-wave PAW DFT in VASP 6.6.1, with the potentials In_d, Ga_d_GW, Zn, O and H, at 450 eV, in a periodic amorphous cell of about 72 metal atoms, made self-consistent at the one k-point (¼, ¼, ¼). Each run begins with a rough one in PBEsol, which in a charged cell gives a BRMIX warning, as it starts from neutral atoms. Every run is a single point at a structure that r²SCAN relaxed in our DFT code, in a cell that a learned potential had quenched. A defect's structure is a minimum from a search about one site. It needn't be the lowest there, nor its charge the stable one. The cell has one defect for about 100 O, and a uniform background cancels any charge. Its O are matched to the perfect film's by the least movement, which also names any vacant site, and a distance from the defect is from the nearest of that site and its H. r²SCAN and LAK are meta-GGAs, and HSE06 is a screened hybrid. A quadrupole coupling, as NMR sees it, is C_Q = eQV_zz/h, where V_zz is the largest principal value in size of the electric field gradient at the nucleus, with the atoms at rest and no spin. η is that tensor's asymmetry, from 0 to 1, and near 1 the sign of C_Q means little. Q is 2.85783 for ²H, −25.58 for ¹⁷O, 772 for ¹¹⁵In, 107 for ⁷¹Ga and 122 for ⁶⁷Zn, in mb (Pyykkö, Mol. Phys. 116, 1328, 2018), the last good to 8%. The cores are frozen, so their polarisation is left out. The atoms described are any H, any hydroxyl's O, the nearest metal to any H on metal and, where electrons are trapped, the nearby metal or pair of metals whose spheres gain most s electrons in r²SCAN. Beside an H, those must also match the metals that hold the electrons in our DFT code. If that leaves no O or no metal, the most changed one is added, which is that within 4 Å whose 1s level the defect moves most, up or down. In, Ga and Zn count as bonded to O within 2.65, 2.35 and 2.5 Å, and to H within 2.45, 2.2 and 2.25, and H to O within 1.3. Against PySCF's r²SCAN with all electrons in 11 small molecules, the gradients at In, Ga and Zn were on average 10 to 12% too small with the usual potentials, and 2 to 4% with semicore ones, which free the next s and p shells. With either they were about 4% too small at O, and 3% too large at H. In four cells of amorphous InGaZnO₄, semicore potentials raised In's by 10%, Ga's by 9% and Zn's by 4%. No value here is corrected for that. In five defects' cells with the usual potentials, a cutoff of 600 eV or four k-points moved an element's in r²SCAN by under 1% on average. No larger cell was tried, and no second code has repeated a film. Against seven measured couplings of Zn, Ga and O in crystalline oxides and hydroxides, r²SCAN's median miss was 20%, which misses our bar of 15%, LAK's 20% and HSE06's 18%. r²SCAN's were 20 to 26% too small at three Ga, 43% at the one Zn, and up to 17% too large at three O. With semicore potentials, which we tried afterwards, its median miss was 18%. We found none at In or H, or in a film. Sites with no such form, which can be most of them, give no value. Two sites that lead to one form count once, and a quantity is over those that have it in all its methods. The methods share their atoms, so they can agree on a difference that is only the sample's scatter."], "members": [{"member": "cooled at 3 K/ps", "note": "Over 7 values, with a standard error of about 35. In 1, the form leaves a lasting rearrangement of the film.", "r²SCAN": 310.0, "LAK": 306.0, "HSE06": 324.0}, {"member": "cooled at 10 K/ps", "note": "Over 8 values, with a standard error of about 48. In 4, the form leaves a lasting rearrangement of the film.", "r²SCAN": 343.0, "LAK": 339.0, "HSE06": 358.0}], "agreement": {"margin": 68.0, "all methods": {"on_each_member's_sign": {"agree": 2, "disagree": 0}, "on_each_pair's_order": {"agree": 0, "disagree": 0, "too_close_to_tell": 1}}, "LAK against r²SCAN": {"on_each_member's_sign": {"agree": 2, "disagree": 0}, "on_each_pair's_order": {"agree": 0, "disagree": 0, "too_close_to_tell": 1}, "mean_difference": -4.0, "mean_absolute_difference_as_percent_of_the_mean_size": 1.2, "mean_absolute_difference_in_changes_between_members_as_percent_of_their_mean_size": null}, "HSE06 against r²SCAN": {"on_each_member's_sign": {"agree": 2, "disagree": 0}, "on_each_pair's_order": {"agree": 0, "disagree": 0, "too_close_to_tell": 1}, "mean_difference": 14.5, "mean_absolute_difference_as_percent_of_the_mean_size": 4.4, "mean_absolute_difference_in_changes_between_members_as_percent_of_their_mean_size": null}}}, {"quantity": "the mean over a film of the size of ¹⁷O's C_Q at a hydroxyl's O at charge +2, in MHz", "methods_and_checks": ["Plane-wave PAW DFT in VASP 6.6.1, with the potentials In_d, Ga_d_GW, Zn, O and H, at 450 eV, in a periodic amorphous cell of about 72 metal atoms, made self-consistent at the one k-point (¼, ¼, ¼). Each run begins with a rough one in PBEsol, which in a charged cell gives a BRMIX warning, as it starts from neutral atoms. Every run is a single point at a structure that r²SCAN relaxed in our DFT code, in a cell that a learned potential had quenched. A defect's structure is a minimum from a search about one site. It needn't be the lowest there, nor its charge the stable one. The cell has one defect for about 100 O, and a uniform background cancels any charge. Its O are matched to the perfect film's by the least movement, which also names any vacant site, and a distance from the defect is from the nearest of that site and its H. r²SCAN and LAK are meta-GGAs, and HSE06 is a screened hybrid. A quadrupole coupling, as NMR sees it, is C_Q = eQV_zz/h, where V_zz is the largest principal value in size of the electric field gradient at the nucleus, with the atoms at rest and no spin. η is that tensor's asymmetry, from 0 to 1, and near 1 the sign of C_Q means little. Q is 2.85783 for ²H, −25.58 for ¹⁷O, 772 for ¹¹⁵In, 107 for ⁷¹Ga and 122 for ⁶⁷Zn, in mb (Pyykkö, Mol. Phys. 116, 1328, 2018), the last good to 8%. The cores are frozen, so their polarisation is left out. The atoms described are any H, any hydroxyl's O, the nearest metal to any H on metal and, where electrons are trapped, the nearby metal or pair of metals whose spheres gain most s electrons in r²SCAN. Beside an H, those must also match the metals that hold the electrons in our DFT code. If that leaves no O or no metal, the most changed one is added, which is that within 4 Å whose 1s level the defect moves most, up or down. In, Ga and Zn count as bonded to O within 2.65, 2.35 and 2.5 Å, and to H within 2.45, 2.2 and 2.25, and H to O within 1.3. Against PySCF's r²SCAN with all electrons in 11 small molecules, the gradients at In, Ga and Zn were on average 10 to 12% too small with the usual potentials, and 2 to 4% with semicore ones, which free the next s and p shells. With either they were about 4% too small at O, and 3% too large at H. In four cells of amorphous InGaZnO₄, semicore potentials raised In's by 10%, Ga's by 9% and Zn's by 4%. No value here is corrected for that. In five defects' cells with the usual potentials, a cutoff of 600 eV or four k-points moved an element's in r²SCAN by under 1% on average. No larger cell was tried, and no second code has repeated a film. Against seven measured couplings of Zn, Ga and O in crystalline oxides and hydroxides, r²SCAN's median miss was 20%, which misses our bar of 15%, LAK's 20% and HSE06's 18%. r²SCAN's were 20 to 26% too small at three Ga, 43% at the one Zn, and up to 17% too large at three O. With semicore potentials, which we tried afterwards, its median miss was 18%. We found none at In or H, or in a film. Sites with no such form, which can be most of them, give no value. Two sites that lead to one form count once, and a quantity is over those that have it in all its methods. The methods share their atoms, so they can agree on a difference that is only the sample's scatter."], "members": [{"member": "cooled at 3 K/ps", "note": "Over 8 values, with a standard error of about 0.43. In 2, the form leaves a lasting rearrangement of the film.", "r²SCAN": 5.12, "LAK": 5.41, "HSE06": 5.13}, {"member": "cooled at 10 K/ps", "note": "Over 15 values, with a standard error of about 0.24. In 2, the form leaves a lasting rearrangement of the film. In 1, the form relaxes to another structure in HSE06.", "r²SCAN": 5.52, "LAK": 5.63, "HSE06": 5.6}, {"member": "cooled at 270 K/ps", "note": "Over 8 values, with a standard error of about 0.26. In 2, the form leaves a lasting rearrangement of the film.", "r²SCAN": 5.38, "LAK": 5.6, "HSE06": 5.42}], "agreement": {"margin": 0.61, "all methods": {"on_each_member's_sign": {"agree": 3, "disagree": 0}, "on_each_pair's_order": {"agree": 0, "disagree": 0, "too_close_to_tell": 3}}, "LAK against r²SCAN": {"on_each_member's_sign": {"agree": 3, "disagree": 0}, "on_each_pair's_order": {"agree": 0, "disagree": 0, "too_close_to_tell": 3}, "mean_difference": 0.207, "mean_absolute_difference_as_percent_of_the_mean_size": 3.9, "mean_absolute_difference_in_changes_between_members_as_percent_of_their_mean_size": null}, "HSE06 against r²SCAN": {"on_each_member's_sign": {"agree": 3, "disagree": 0}, "on_each_pair's_order": {"agree": 0, "disagree": 0, "too_close_to_tell": 3}, "mean_difference": 0.0433, "mean_absolute_difference_as_percent_of_the_mean_size": 0.8, "mean_absolute_difference_in_changes_between_members_as_percent_of_their_mean_size": null}}}, {"quantity": "the mean over a film of the size of ¹⁷O's C_Q at the most changed O within 4 Å at charge 0, in MHz", "methods_and_checks": ["Plane-wave PAW DFT in VASP 6.6.1, with the potentials In_d, Ga_d_GW, Zn, O and H, at 450 eV, in a periodic amorphous cell of about 72 metal atoms, made self-consistent at the one k-point (¼, ¼, ¼). Each run begins with a rough one in PBEsol, which in a charged cell gives a BRMIX warning, as it starts from neutral atoms. Every run is a single point at a structure that r²SCAN relaxed in our DFT code, in a cell that a learned potential had quenched. A defect's structure is a minimum from a search about one site. It needn't be the lowest there, nor its charge the stable one. The cell has one defect for about 100 O, and a uniform background cancels any charge. Its O are matched to the perfect film's by the least movement, which also names any vacant site, and a distance from the defect is from the nearest of that site and its H. r²SCAN and LAK are meta-GGAs, and HSE06 is a screened hybrid. A quadrupole coupling, as NMR sees it, is C_Q = eQV_zz/h, where V_zz is the largest principal value in size of the electric field gradient at the nucleus, with the atoms at rest and no spin. η is that tensor's asymmetry, from 0 to 1, and near 1 the sign of C_Q means little. Q is 2.85783 for ²H, −25.58 for ¹⁷O, 772 for ¹¹⁵In, 107 for ⁷¹Ga and 122 for ⁶⁷Zn, in mb (Pyykkö, Mol. Phys. 116, 1328, 2018), the last good to 8%. The cores are frozen, so their polarisation is left out. The atoms described are any H, any hydroxyl's O, the nearest metal to any H on metal and, where electrons are trapped, the nearby metal or pair of metals whose spheres gain most s electrons in r²SCAN. Beside an H, those must also match the metals that hold the electrons in our DFT code. If that leaves no O or no metal, the most changed one is added, which is that within 4 Å whose 1s level the defect moves most, up or down. In, Ga and Zn count as bonded to O within 2.65, 2.35 and 2.5 Å, and to H within 2.45, 2.2 and 2.25, and H to O within 1.3. Against PySCF's r²SCAN with all electrons in 11 small molecules, the gradients at In, Ga and Zn were on average 10 to 12% too small with the usual potentials, and 2 to 4% with semicore ones, which free the next s and p shells. With either they were about 4% too small at O, and 3% too large at H. In four cells of amorphous InGaZnO₄, semicore potentials raised In's by 10%, Ga's by 9% and Zn's by 4%. No value here is corrected for that. In five defects' cells with the usual potentials, a cutoff of 600 eV or four k-points moved an element's in r²SCAN by under 1% on average. No larger cell was tried, and no second code has repeated a film. Against seven measured couplings of Zn, Ga and O in crystalline oxides and hydroxides, r²SCAN's median miss was 20%, which misses our bar of 15%, LAK's 20% and HSE06's 18%. r²SCAN's were 20 to 26% too small at three Ga, 43% at the one Zn, and up to 17% too large at three O. With semicore potentials, which we tried afterwards, its median miss was 18%. We found none at In or H, or in a film. Sites with no such form, which can be most of them, give no value. Two sites that lead to one form count once, and a quantity is over those that have it in all its methods. The methods share their atoms, so they can agree on a difference that is only the sample's scatter."], "members": [{"member": "cooled at 3 K/ps", "note": "Over 8 values, with a standard error of about 0.54. In 1, the form leaves a lasting rearrangement of the film.", "r²SCAN": 4.47, "LAK": 4.2, "HSE06": 4.67}, {"member": "cooled at 10 K/ps", "note": "Over 15 values, with a standard error of about 0.28. In 6, the form leaves a lasting rearrangement of the film. In 1, the form relaxes to another structure in HSE06.", "r²SCAN": 3.97, "LAK": 3.73, "HSE06": 4.12}, {"member": "cooled at 270 K/ps", "note": "Over 8 values, with a standard error of about 0.77. In 4, the form leaves a lasting rearrangement of the film.", "r²SCAN": 3.75, "LAK": 3.51, "HSE06": 3.89}], "agreement": {"margin": 1.08, "all methods": {"on_each_member's_sign": {"agree": 3, "disagree": 0}, "on_each_pair's_order": {"agree": 0, "disagree": 0, "too_close_to_tell": 3}}, "LAK against r²SCAN": {"on_each_member's_sign": {"agree": 3, "disagree": 0}, "on_each_pair's_order": {"agree": 0, "disagree": 0, "too_close_to_tell": 3}, "mean_difference": -0.25, "mean_absolute_difference_as_percent_of_the_mean_size": 6.2, "mean_absolute_difference_in_changes_between_members_as_percent_of_their_mean_size": null}, "HSE06 against r²SCAN": {"on_each_member's_sign": {"agree": 3, "disagree": 0}, "on_each_pair's_order": {"agree": 0, "disagree": 0, "too_close_to_tell": 3}, "mean_difference": 0.163, "mean_absolute_difference_as_percent_of_the_mean_size": 4.0, "mean_absolute_difference_in_changes_between_members_as_percent_of_their_mean_size": null}}}, {"quantity": "the mean over a film of the size of ⁶⁷Zn's C_Q at the nearest metal to an H on metal at charge 0, in MHz", "methods_and_checks": ["Plane-wave PAW DFT in VASP 6.6.1, with the potentials In_d, Ga_d_GW, Zn, O and H, at 450 eV, in a periodic amorphous cell of about 72 metal atoms, made self-consistent at the one k-point (¼, ¼, ¼). Each run begins with a rough one in PBEsol, which in a charged cell gives a BRMIX warning, as it starts from neutral atoms. Every run is a single point at a structure that r²SCAN relaxed in our DFT code, in a cell that a learned potential had quenched. A defect's structure is a minimum from a search about one site. It needn't be the lowest there, nor its charge the stable one. The cell has one defect for about 100 O, and a uniform background cancels any charge. Its O are matched to the perfect film's by the least movement, which also names any vacant site, and a distance from the defect is from the nearest of that site and its H. r²SCAN and LAK are meta-GGAs, and HSE06 is a screened hybrid. A quadrupole coupling, as NMR sees it, is C_Q = eQV_zz/h, where V_zz is the largest principal value in size of the electric field gradient at the nucleus, with the atoms at rest and no spin. η is that tensor's asymmetry, from 0 to 1, and near 1 the sign of C_Q means little. Q is 2.85783 for ²H, −25.58 for ¹⁷O, 772 for ¹¹⁵In, 107 for ⁷¹Ga and 122 for ⁶⁷Zn, in mb (Pyykkö, Mol. Phys. 116, 1328, 2018), the last good to 8%. The cores are frozen, so their polarisation is left out. The atoms described are any H, any hydroxyl's O, the nearest metal to any H on metal and, where electrons are trapped, the nearby metal or pair of metals whose spheres gain most s electrons in r²SCAN. Beside an H, those must also match the metals that hold the electrons in our DFT code. If that leaves no O or no metal, the most changed one is added, which is that within 4 Å whose 1s level the defect moves most, up or down. In, Ga and Zn count as bonded to O within 2.65, 2.35 and 2.5 Å, and to H within 2.45, 2.2 and 2.25, and H to O within 1.3. Against PySCF's r²SCAN with all electrons in 11 small molecules, the gradients at In, Ga and Zn were on average 10 to 12% too small with the usual potentials, and 2 to 4% with semicore ones, which free the next s and p shells. With either they were about 4% too small at O, and 3% too large at H. In four cells of amorphous InGaZnO₄, semicore potentials raised In's by 10%, Ga's by 9% and Zn's by 4%. No value here is corrected for that. In five defects' cells with the usual potentials, a cutoff of 600 eV or four k-points moved an element's in r²SCAN by under 1% on average. No larger cell was tried, and no second code has repeated a film. Against seven measured couplings of Zn, Ga and O in crystalline oxides and hydroxides, r²SCAN's median miss was 20%, which misses our bar of 15%, LAK's 20% and HSE06's 18%. r²SCAN's were 20 to 26% too small at three Ga, 43% at the one Zn, and up to 17% too large at three O. With semicore potentials, which we tried afterwards, its median miss was 18%. We found none at In or H, or in a film. Sites with no such form, which can be most of them, give no value. Two sites that lead to one form count once, and a quantity is over those that have it in all its methods. The methods share their atoms, so they can agree on a difference that is only the sample's scatter."], "members": [{"member": "cooled at 3 K/ps", "note": "Over 4 values, with a standard error of about 5.9.", "r²SCAN": 23.7, "LAK": 24.0, "HSE06": 24.8}, {"member": "cooled at 10 K/ps", "note": "Over 14 values, with a standard error of about 1.9. In 5, the form leaves a lasting rearrangement of the film. In 2, the form relaxes to another structure in HSE06.", "r²SCAN": 18.1, "LAK": 18.4, "HSE06": 18.6}, {"member": "cooled at 270 K/ps", "note": "Over 5 values, with a standard error of about 1.7. In 2, the form leaves a lasting rearrangement of the film.", "r²SCAN": 19.6, "LAK": 19.9, "HSE06": 20.2}], "agreement": {"margin": 8.3, "all methods": {"on_each_member's_sign": {"agree": 3, "disagree": 0}, "on_each_pair's_order": {"agree": 0, "disagree": 0, "too_close_to_tell": 3}}, "LAK against r²SCAN": {"on_each_member's_sign": {"agree": 3, "disagree": 0}, "on_each_pair's_order": {"agree": 0, "disagree": 0, "too_close_to_tell": 3}, "mean_difference": 0.3, "mean_absolute_difference_as_percent_of_the_mean_size": 1.5, "mean_absolute_difference_in_changes_between_members_as_percent_of_their_mean_size": null}, "HSE06 against r²SCAN": {"on_each_member's_sign": {"agree": 3, "disagree": 0}, "on_each_pair's_order": {"agree": 0, "disagree": 0, "too_close_to_tell": 3}, "mean_difference": 0.733, "mean_absolute_difference_as_percent_of_the_mean_size": 3.6, "mean_absolute_difference_in_changes_between_members_as_percent_of_their_mean_size": null}}}, {"quantity": "the mean over a film of the size of ⁷¹Ga's C_Q at the nearest metal to an H on metal at charge +2, in MHz", "methods_and_checks": ["Plane-wave PAW DFT in VASP 6.6.1, with the potentials In_d, Ga_d_GW, Zn, O and H, at 450 eV, in a periodic amorphous cell of about 72 metal atoms, made self-consistent at the one k-point (¼, ¼, ¼). Each run begins with a rough one in PBEsol, which in a charged cell gives a BRMIX warning, as it starts from neutral atoms. Every run is a single point at a structure that r²SCAN relaxed in our DFT code, in a cell that a learned potential had quenched. A defect's structure is a minimum from a search about one site. It needn't be the lowest there, nor its charge the stable one. The cell has one defect for about 100 O, and a uniform background cancels any charge. Its O are matched to the perfect film's by the least movement, which also names any vacant site, and a distance from the defect is from the nearest of that site and its H. r²SCAN and LAK are meta-GGAs, and HSE06 is a screened hybrid. A quadrupole coupling, as NMR sees it, is C_Q = eQV_zz/h, where V_zz is the largest principal value in size of the electric field gradient at the nucleus, with the atoms at rest and no spin. η is that tensor's asymmetry, from 0 to 1, and near 1 the sign of C_Q means little. Q is 2.85783 for ²H, −25.58 for ¹⁷O, 772 for ¹¹⁵In, 107 for ⁷¹Ga and 122 for ⁶⁷Zn, in mb (Pyykkö, Mol. Phys. 116, 1328, 2018), the last good to 8%. The cores are frozen, so their polarisation is left out. The atoms described are any H, any hydroxyl's O, the nearest metal to any H on metal and, where electrons are trapped, the nearby metal or pair of metals whose spheres gain most s electrons in r²SCAN. Beside an H, those must also match the metals that hold the electrons in our DFT code. If that leaves no O or no metal, the most changed one is added, which is that within 4 Å whose 1s level the defect moves most, up or down. In, Ga and Zn count as bonded to O within 2.65, 2.35 and 2.5 Å, and to H within 2.45, 2.2 and 2.25, and H to O within 1.3. Against PySCF's r²SCAN with all electrons in 11 small molecules, the gradients at In, Ga and Zn were on average 10 to 12% too small with the usual potentials, and 2 to 4% with semicore ones, which free the next s and p shells. With either they were about 4% too small at O, and 3% too large at H. In four cells of amorphous InGaZnO₄, semicore potentials raised In's by 10%, Ga's by 9% and Zn's by 4%. No value here is corrected for that. In five defects' cells with the usual potentials, a cutoff of 600 eV or four k-points moved an element's in r²SCAN by under 1% on average. No larger cell was tried, and no second code has repeated a film. Against seven measured couplings of Zn, Ga and O in crystalline oxides and hydroxides, r²SCAN's median miss was 20%, which misses our bar of 15%, LAK's 20% and HSE06's 18%. r²SCAN's were 20 to 26% too small at three Ga, 43% at the one Zn, and up to 17% too large at three O. With semicore potentials, which we tried afterwards, its median miss was 18%. We found none at In or H, or in a film. Sites with no such form, which can be most of them, give no value. Two sites that lead to one form count once, and a quantity is over those that have it in all its methods. The methods share their atoms, so they can agree on a difference that is only the sample's scatter."], "members": [{"member": "cooled at 3 K/ps", "note": "Over 5 values, with a standard error of about 2.7. In 2, the form leaves a lasting rearrangement of the film.", "r²SCAN": 14.8, "LAK": 14.9, "HSE06": 15.6}, {"member": "cooled at 10 K/ps", "note": "Over 6 values, with a standard error of about 2.0. In 1, the form leaves a lasting rearrangement of the film.", "r²SCAN": 15.2, "LAK": 15.2, "HSE06": 15.7}, {"member": "cooled at 270 K/ps", "note": "Over 5 values, with a standard error of about 2.9. In 1, the form leaves a lasting rearrangement of the film.", "r²SCAN": 17.9, "LAK": 17.9, "HSE06": 18.6}], "agreement": {"margin": 4.2, "all methods": {"on_each_member's_sign": {"agree": 3, "disagree": 0}, "on_each_pair's_order": {"agree": 0, "disagree": 0, "too_close_to_tell": 3}}, "LAK against r²SCAN": {"on_each_member's_sign": {"agree": 3, "disagree": 0}, "on_each_pair's_order": {"agree": 0, "disagree": 0, "too_close_to_tell": 3}, "mean_difference": 0.0333, "mean_absolute_difference_as_percent_of_the_mean_size": 0.2, "mean_absolute_difference_in_changes_between_members_as_percent_of_their_mean_size": null}, "HSE06 against r²SCAN": {"on_each_member's_sign": {"agree": 3, "disagree": 0}, "on_each_pair's_order": {"agree": 0, "disagree": 0, "too_close_to_tell": 3}, "mean_difference": 0.667, "mean_absolute_difference_as_percent_of_the_mean_size": 4.2, "mean_absolute_difference_in_changes_between_members_as_percent_of_their_mean_size": null}}}, {"quantity": "the mean over a film of the size of ⁷¹Ga's C_Q at the nearest metal to an H on metal at charge 0, in MHz", "methods_and_checks": ["Plane-wave PAW DFT in VASP 6.6.1, with the potentials In_d, Ga_d_GW, Zn, O and H, at 450 eV, in a periodic amorphous cell of about 72 metal atoms, made self-consistent at the one k-point (¼, ¼, ¼). Each run begins with a rough one in PBEsol, which in a charged cell gives a BRMIX warning, as it starts from neutral atoms. Every run is a single point at a structure that r²SCAN relaxed in our DFT code, in a cell that a learned potential had quenched. A defect's structure is a minimum from a search about one site. It needn't be the lowest there, nor its charge the stable one. The cell has one defect for about 100 O, and a uniform background cancels any charge. Its O are matched to the perfect film's by the least movement, which also names any vacant site, and a distance from the defect is from the nearest of that site and its H. r²SCAN and LAK are meta-GGAs, and HSE06 is a screened hybrid. A quadrupole coupling, as NMR sees it, is C_Q = eQV_zz/h, where V_zz is the largest principal value in size of the electric field gradient at the nucleus, with the atoms at rest and no spin. η is that tensor's asymmetry, from 0 to 1, and near 1 the sign of C_Q means little. Q is 2.85783 for ²H, −25.58 for ¹⁷O, 772 for ¹¹⁵In, 107 for ⁷¹Ga and 122 for ⁶⁷Zn, in mb (Pyykkö, Mol. Phys. 116, 1328, 2018), the last good to 8%. The cores are frozen, so their polarisation is left out. The atoms described are any H, any hydroxyl's O, the nearest metal to any H on metal and, where electrons are trapped, the nearby metal or pair of metals whose spheres gain most s electrons in r²SCAN. Beside an H, those must also match the metals that hold the electrons in our DFT code. If that leaves no O or no metal, the most changed one is added, which is that within 4 Å whose 1s level the defect moves most, up or down. In, Ga and Zn count as bonded to O within 2.65, 2.35 and 2.5 Å, and to H within 2.45, 2.2 and 2.25, and H to O within 1.3. Against PySCF's r²SCAN with all electrons in 11 small molecules, the gradients at In, Ga and Zn were on average 10 to 12% too small with the usual potentials, and 2 to 4% with semicore ones, which free the next s and p shells. With either they were about 4% too small at O, and 3% too large at H. In four cells of amorphous InGaZnO₄, semicore potentials raised In's by 10%, Ga's by 9% and Zn's by 4%. No value here is corrected for that. In five defects' cells with the usual potentials, a cutoff of 600 eV or four k-points moved an element's in r²SCAN by under 1% on average. No larger cell was tried, and no second code has repeated a film. Against seven measured couplings of Zn, Ga and O in crystalline oxides and hydroxides, r²SCAN's median miss was 20%, which misses our bar of 15%, LAK's 20% and HSE06's 18%. r²SCAN's were 20 to 26% too small at three Ga, 43% at the one Zn, and up to 17% too large at three O. With semicore potentials, which we tried afterwards, its median miss was 18%. We found none at In or H, or in a film. Sites with no such form, which can be most of them, give no value. Two sites that lead to one form count once, and a quantity is over those that have it in all its methods. The methods share their atoms, so they can agree on a difference that is only the sample's scatter."], "members": [{"member": "cooled at 3 K/ps", "note": "Over 5 values, with a standard error of about 3.7. In 1, the form leaves a lasting rearrangement of the film.", "r²SCAN": 20.5, "LAK": 20.5, "HSE06": 21.4}, {"member": "cooled at 10 K/ps", "note": "Over 7 values, with a standard error of about 2.6. In 3, the form leaves a lasting rearrangement of the film.", "r²SCAN": 14.6, "LAK": 14.5, "HSE06": 14.9}, {"member": "cooled at 270 K/ps", "note": "Over 8 values, with a standard error of about 4.1. In 4, the form leaves a lasting rearrangement of the film.", "r²SCAN": 21.5, "LAK": 21.5, "HSE06": 22.2}], "agreement": {"margin": 5.8, "all methods": {"on_each_member's_sign": {"agree": 3, "disagree": 0}, "on_each_pair's_order": {"agree": 2, "disagree": 0, "too_close_to_tell": 1}}, "LAK against r²SCAN": {"on_each_member's_sign": {"agree": 3, "disagree": 0}, "on_each_pair's_order": {"agree": 2, "disagree": 0, "too_close_to_tell": 1}, "mean_difference": -0.0333, "mean_absolute_difference_as_percent_of_the_mean_size": 0.2, "mean_absolute_difference_in_changes_between_members_as_percent_of_their_mean_size": null}, "HSE06 against r²SCAN": {"on_each_member's_sign": {"agree": 3, "disagree": 0}, "on_each_pair's_order": {"agree": 2, "disagree": 0, "too_close_to_tell": 1}, "mean_difference": 0.633, "mean_absolute_difference_as_percent_of_the_mean_size": 3.4, "mean_absolute_difference_in_changes_between_members_as_percent_of_their_mean_size": null}}}]}